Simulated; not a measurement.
{"formula": "CsC2AsH6Se2", "space_group": "C2/c", "property": "electric field gradients and quadrupole couplings", "method": {"name": "r²SCAN", "program": "dft", "known_error": "In our tests on 74 crystals, 83 quadrupole couplings of various elements lay typically 10% from the measured ones, and within 25% four times in five, though small ones can be far off."}, "notes": ["The gradients are for atoms at rest. Vzz is the tensor's principal value of largest size. A coupling is the size of eQVzz/h, for the isotope's tabulated quadrupole moment Q (Stone, IAEA, INDC(NDS)-0833, 2021). A site's number counts its element's sites in the structure's order.", "Our tests had no ²H. Where water or a CH₃, NH₃ or NH₄ group turns, a measured coupling is an average, and can be far smaller.", "The remaining notes are on the crystal's structure and ground state.", "The gap in r²SCAN is typically 20 to 30% too narrow, by our tests."], "caution": "Some of these results are doubtful; see the notes after them.", "structure": {"cell": {"a": 9.955, "b": 10.143, "c": 9.826, "beta": 116.33}, "sites": [["Cs", "4e", 0, 0.1084, 0.25], ["C", "8f", 0.1338, 0.4451, 0.9064], ["As", "4e", 0, 0.6729, 0.25], ["H", "8f", 0.0676, 0.4812, 0.4304], ["H", "8f", 0.1996, 0.3876, 1.0081], ["H", "8f", 0.2058, 0.4925, 0.8636], ["Se", "8f", 0.137, 0.2102, 0.6574]], "relaxed_in": "r²SCAN", "starting_structure": "a measured one from the Crystallography Open Database"}, "values": {"sites": {"Cs": {"Vzz_1e21_V_per_m2": 1.96, "asymmetry": 0.97, "isotope": "133Cs", "quadrupole_coupling_size_MHz": 0.162, "highest_NQR_line_MHz": 0.031}, "C": {"Vzz_1e21_V_per_m2": 1.56, "asymmetry": 0.15}, "As": {"Vzz_1e21_V_per_m2": 4.72, "asymmetry": 0.66, "Vzz_axis": "at 90° to its shortest bond (to C)", "isotope": "75As", "quadrupole_coupling_size_MHz": 35.5, "highest_NQR_line_MHz": 19.0}, "H1": {"Vzz_1e21_V_per_m2": 2.82, "asymmetry": 0.0, "isotope": "2H", "quadrupole_coupling_size_MHz": 0.195, "highest_NQR_line_MHz": 0.146}, "H2": {"Vzz_1e21_V_per_m2": 2.76, "asymmetry": 0.02, "isotope": "2H", "quadrupole_coupling_size_MHz": 0.191, "highest_NQR_line_MHz": 0.144}, "H3": {"Vzz_1e21_V_per_m2": 2.79, "asymmetry": 0.01, "isotope": "2H", "quadrupole_coupling_size_MHz": 0.193, "highest_NQR_line_MHz": 0.145}, "Se": {"Vzz_1e21_V_per_m2": 54.0, "asymmetry": 0.03}}}, "ground_state": {"method": "r²SCAN", "program": "dft", "energy_above_hull_meV_per_atom": 70, "magnetic_order": "none"}, "notes_on_the_results": {"notes": ["By Löwdin's projections, As's p orbital along the axis of Vzz holds 0.91 electrons, and the two across it 0.90 each on average. These counts move charge from anions to cations, so they compare only between sites with like neighbours, and to about 0.03 electron. In our tests an imbalance of under 0.2 electron followed the gradient poorly.", "Where the asymmetry is near 1, Vzz's sign and axis say little."]}, "run_times": {"this_property": ["r²SCAN single point with electric field gradients (24 atoms, 96 k-points): 8 s on 16 vCPUs (AMD EPYC).", "r²SCAN single point (24 atoms, 96 k-points): 13 s on 16 vCPUs (AMD EPYC).", "Together these used 5.6 vCPU-minutes."]}}